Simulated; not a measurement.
{"formula": "Zr3Ti2Sn3", "space_group": "P6_3/mcm", "property": "electric field gradients and quadrupole couplings", "method": {"name": "r²SCAN", "program": "dft", "known_error": "In our tests on 74 crystals, 83 quadrupole couplings of various elements lay typically 10% from the measured ones, and within 25% four times in five, though small ones can be far off."}, "notes": ["The gradients are for atoms at rest. Vzz is the tensor's principal value of largest size. A coupling is the size of eQVzz/h, for the isotope's tabulated quadrupole moment Q (Stone, IAEA, INDC(NDS)-0833, 2021).", "Spin–orbit coupling is left out, which can move the gradients at and beside Sn. In our tests it moved some heavy elements' by next to nothing, and Bi's in Bi₂Se₃ by over half."], "caution": "Some of these results are doubtful; see the notes after them.", "structure": {"cell": {"a": 8.323, "c": 5.591}, "sites": [["Zr", "6g", 0.2425, 0, 0.25], ["Ti", "4d", "1/3", "2/3", 0], ["Sn", "6g", 0.5999, 0, 0.25]], "relaxed_in": "r²SCAN", "starting_structure": "a guess, made by putting other elements into another crystal's structure, and relaxing or resizing it with learned potentials"}, "values": {"sites": {"Zr": {"Vzz_1e21_V_per_m2": -3.57, "asymmetry": 0.83, "isotope": "91Zr", "quadrupole_coupling_size_MHz": 15.2, "highest_NQR_line_MHz": 4.13}, "Ti": {"Vzz_1e21_V_per_m2": -2.57, "asymmetry": 0.0, "Vzz_axis": "along c (towards a neighbouring Ti)", "isotope": "49Ti", "quadrupole_coupling_size_MHz": 15.4, "highest_NQR_line_MHz": 3.29}, "Sn": {"Vzz_1e21_V_per_m2": 11.6, "asymmetry": 0.25}}}, "ground_state": {"method": "r²SCAN", "program": "dft", "energy_above_hull_meV_per_atom": 0, "magnetic_order": "none"}, "notes_on_the_results": {"notes": ["At Zr and Sn, a coarser mesh of k-points may change the gradient by up to a quarter, or by 0.04 × 10²¹ V/m² where it is small.", "Where the asymmetry is near 1, Vzz's sign and axis say little."]}, "run_times": {"this_property": ["r²SCAN single point with electric field gradients (16 atoms, 768 k-points): 15 s on 16 vCPUs (AMD EPYC).", "r²SCAN single point with electric field gradients (16 atoms, 324 k-points): 30 s on 4 vCPUs (AMD EPYC).", "Together these used 6.0 vCPU-minutes."]}}